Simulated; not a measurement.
{"formula": "La4Ir", "space_group": "I4_1/amd", "property": "plasma frequency and Fermi velocity", "method": {"name": "r²SCAN", "program": "The DFT code and BoltzTraP2 26.3.1", "known_error": "In our tests on 28 metals, its plasma frequencies missed the measured ones by 13% in the median and were mostly too high, most of all in the magnets Fe and FeSn, at 1.7 and 2.6 times the measured."}, "notes": ["BoltzTraP2 interpolated the bands from 405 irreducible k-points. The sums over the Fermi surface are at 300 K, without spin–orbit coupling. The plasma frequency is Drude's, unscreened. All electrons are taken to have one mean free path λ, which isn't calculated. Correlations that make electrons heavier are left out.", "These are the figures of the magnetic order that is given, and can change much with that order."], "caution": "The crystal's structure or ground state is in some doubt; see the notes after the results.", "structure": {"origin_choice": 2, "cell": {"a": 8.964, "c": 8.776}, "sites": [["La", "16h", 0, 0.0476, 0.2079], ["Ir", "4a", 0, 0.75, 0.125]], "relaxed_in": "r²SCAN", "starting_structure": "a calculated one, made by putting other elements into a structure from the Materials Project or the Crystallography Open Database and relaxing it with the learned potential PET-OMat"}, "values": {"plasma_frequency_eV": 2.47, "rms_fermi_velocity_1e5_m_per_s": 2.97, "resistivity_times_mean_free_path_1e-16_ohm_m2": 25.8, "lowest_plasma_frequency_eV": 2.43, "highest_plasma_frequency_eV": 2.55, "resistivity_times_mean_free_path_along_best_axis_1e-16_ohm_m2": 24.3, "resistivity_times_mean_free_path_along_worst_axis_1e-16_ohm_m2": 26.7, "spin_polarisation_of_current_percent": 15}, "ground_state": {"method": "r²SCAN", "program": "dft", "energy_above_hull_meV_per_atom": 0, "magnetic_order": "ferromagnetic", "kind_of_order_is_decided_in_this_method": false}, "notes_on_the_results": {"notes": ["The plasma frequency is 2.43 eV in the ab plane and 2.55 along c, with a root mean square of 2.47.", "The resistivity times λ is 26.7 × 10⁻¹⁶ Ω m² in the ab plane and 24.3 along c, with a harmonic mean of 25.8.", "The mean plasma frequency is 1.87 eV for the majority spin and 1.61 eV for the minority spin, which add in squares. In these sums the two spins have 0.57 and 0.36 states per eV and atom, with root-mean-square velocities of 2.87 and 3.13 × 10⁵ m/s. With one relaxation time, the current's spin polarisation is 15%, in favour of the majority spin.", "The remaining notes are on the crystal's structure and ground state.", "The magnetic order is undecided, since a rougher run with opposed spins, which are slight within the atomic spheres, ended near or below parallel spins and wasn't followed up. DFT often gives a metal weak moments that the real one lacks, so this one's may not be real."]}, "run_times": {"this_property": ["r²SCAN single point with band energies, 7 runs (10 atoms, 256 k-points, spin-polarised): from 28 s (bands at 30 k-points) to 71 s (bands at 405 k-points) on 16 vCPUs (AMD EPYC), summing to 5.7 min.", "BoltzTraP2, band interpolation and Boltzmann transport, 4 runs (10 atoms): from 8 s (19 bands, 30 irreducible k-points) to 9 s (18 bands, 405 irreducible k-points) on 4 vCPUs (AMD EPYC), summing to 34 s.", "Together these used 93 vCPU-minutes."]}}